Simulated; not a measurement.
{"formula": "C23H14Br2O", "space_group": "P-1", "property": "effective masses", "method": {"name": "r²SCAN+rVV10 without spin–orbit coupling or phonons, as the bare bands' conductivity masses, averaged over each edge's carriers at 300 K", "program": "The DFT code and BoltzTraP2 26.3.1"}, "notes": ["A carrier's mass is the harmonic mean over directions.", "The distance to the next band is the least at one k-point, among the states within 0.1 eV of the edge.", "A density-of-states mass gives the effective density of states at 300 K, and can lie under the conductivity mass where a band isn't parabolic.", "Coordinates of k are in the reciprocal axes of the conventional cell.", "The remaining notes are on the crystal's structure and ground state.", "In a crystal of molecules, the gap in r²SCAN+rVV10 was typically 35 to 45% narrower than by G₀W₀ in our tests."], "values": {"electron_mass_mₑ": 7.0, "electron_masses_by_direction_mₑ": {"at 3° from a": 2.7, "at 22° from the normal to the ac plane": 27, "at 12° from [01−1]": 49}, "electron_density_of_states_mass_mₑ": 7.4, "effective_density_of_conduction_states_at_300_K_per_cm3": 5e+20, "conduction_bottom_at": "zone-boundary point k = (0, 0.5, 0)", "distance_to_the_next_conduction_band_eV": 0.01, "hole_mass_mₑ": 13, "hole_masses_by_direction_mₑ": {"at 10° from [011]": 8.4, "at 21° from the normal to the bc plane": 10, "at 20° from [01−1]": 48}, "hole_density_of_states_mass_mₑ": 7.3, "effective_density_of_valence_states_at_300_K_per_cm3": 5e+20, "valence_top_at": "zone-boundary point k = (0, 0.5, 0)", "distance_to_the_next_valence_band_eV": 0.05}, "structure": {"cell": {"a": 9.903, "b": 10.133, "c": 10.522, "alpha": 108.41, "beta": 97.97, "gamma": 113.71}, "sites": [["C", "2i", -0.0006, 0.1536, 0.1496], ["C", "2i", 0.0324, 0.8304, 0.9753], ["C", "2i", 0.0856, 0.2232, 0.966], ["C", "2i", 0.1507, 0.1928, 0.2183], ["C", "2i", 0.1697, 0.8309, 0.4398], ["C", "2i", 0.1796, 0.1682, 0.3488], ["C", "2i", 0.2362, 0.2651, 0.035], ["C", "2i", 0.2293, 0.576, 0.6651], ["C", "2i", 0.2356, 0.747, 0.3696], ["C", "2i", 0.2469, 0.6046, 0.8062], ["C", "2i", 0.2446, 0.9349, 0.5826], ["C", "2i", 0.2695, 0.2518, 0.1614], ["C", "2i", 0.2813, 0.4792, 0.5861], ["C", "2i", 0.3143, 0.5334, 0.8671], ["C", "2i", 0.3403, 0.2071, 0.4221], ["C", "2i", 0.3507, 0.4081, 0.6463], ["C", "2i", 0.3651, 0.4357, 0.7877], ["C", "2i", 0.378, 0.7605, 0.436], ["C", "2i", 0.3813, 0.9493, 0.6509], ["C", "2i", 0.4066, 0.1233, 0.3514], ["C", "2i", 0.4142, 0.3117, 0.5667], ["C", "2i", 0.4473, 0.6742, 0.367], ["C", "2i", 0.4532, 0.8652, 0.5819], ["H", "2i", 0.0603, 0.2337, 0.8672], ["H", "2i", 0.0916, 0.891, 0.8049], ["H", "2i", 0.0604, 0.8194, 0.3885], ["H", "2i", 0.1496, 0.8609, 0.0283], ["H", "2i", 0.1759, 0.6301, 0.6166], ["H", "2i", 0.1904, 0.9996, 0.636], ["H", "2i", 0.2059, 0.6798, 0.8678], ["H", "2i", 0.2711, 0.462, 0.4774], ["H", "2i", 0.3247, 0.5525, 0.9762], ["H", "2i", 0.3285, 0.3077, -0.0096], ["H", "2i", 0.3481, 0.0424, 0.2418], ["H", "2i", 0.3878, 0.2869, 0.2152], ["H", "2i", 0.416, 0.3784, 0.8342], ["H", "2i", 0.3866, 0.591, 0.2584], ["O", "2i", 0.0756, 0.1131, 0.3971], ["Br", "2i", 0.1325, 0.6087, 0.1765], ["Br", "2i", 0.4716, 0.0832, 0.8464]], "relaxed_in": "r²SCAN+rVV10", "starting_structure": "a measured one from the Crystallography Open Database"}, "ground_state": {"method": "r²SCAN+rVV10", "program": "dft", "energy_above_hull_meV_per_atom": 199, "magnetic_order": "none"}, "notes_on_the_results": {"notes": ["The remaining notes are on the crystal's structure and ground state.", "Its volume ends 6% smaller than in the measured structure from which it began. The calculation leaves out thermal and zero-point expansion."], "on_the_method": {"known_error": "We have no test on crystals of molecules or on bands as narrow as its electrons' and holes', whose masses depend strongly on the functional, and whose real carriers often hop as small polarons."}}, "run_times": {"this_property": ["r²SCAN+rVV10 single point with band energies, 5 runs (80 atoms, 18 k-points): from 8 s (bands at 1 k-point) to 3.0 min (bands at 320 k-points) on 16 vCPUs, summing to 6.8 min.", "BoltzTraP2, band interpolation and Boltzmann transport (80 atoms, 5 bands, 249 irreducible k-points): 2 s on 4 vCPUs (AMD EPYC).", "Together these used 1.8 vCPU-hours."]}}